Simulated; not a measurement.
{"formula": "TlZn3GaO6", "space_group": "R3m", "property": "band gap", "method": {"name": "HSE06, without phonons or spin–orbit coupling, but for the values that name the coupling", "program": "dft", "known_error": "In our tests on 31 oxides and halides of Zn, Cd, Ga, In, Ge, Sn or Sb, HSE06's gap was nearly always narrower than the measured one, by 0.55 eV on average."}, "notes": ["The change that spin–orbit coupling makes to the gap is from HSE06 made self-consistent with it."], "structure": {"cell": {"a": 3.333, "c": 41.589}, "sites": [["Tl", "3a", 0, 0, 0], ["Zn", "3a", 0, 0, 0.1365], ["Zn", "3a", 0, 0, 0.258], ["Zn", "3a", 0, 0, 0.742], ["Ga", "3a", 0, 0, 0.8638], ["O", "3a", 0, 0, 0.0891], ["O", "3a", 0, 0, 0.1969], ["O", "3a", 0, 0, 0.3047], ["O", "3a", 0, 0, 0.695], ["O", "3a", 0, 0, 0.8168], ["O", "3a", 0, 0, 0.9106]], "relaxed_in": "r²SCAN", "starting_structure": "a calculated one, made by putting other elements into a structure from the Materials Project or the Crystallography Open Database and relaxing it with the learned potential PET-OMat"}, "values": {"band_gap_eV": 2.03, "gap_type": "direct", "valence_top_at": "Γ", "conduction_bottom_at": "Γ", "least_direct_gap_eV": 2.03, "band_gap_with_spin_orbit_eV": 2.0, "least_direct_gap_with_spin_orbit_eV": 2.0}, "ground_state": {"method": "r²SCAN", "program": "dft", "energy_above_hull_meV_per_atom": 28, "band_gap_eV": 0.96, "band_gap_with_spin_orbit_eV": 0.93, "magnetic_order": "none"}, "run_times": {"this_property": ["HSE06 single point with band energies (11 atoms, 128 k-points, bands at 1 k-point): 24 s on 16 vCPUs (AMD EPYC).", "HSE06 single point (11 atoms, 25 k-points): 7 s on 16 vCPUs (AMD EPYC).", "HSE06+SOC single point (11 atoms, 25 k-points): 25 s on 16 vCPUs (AMD EPYC).", "Together these used 15 vCPU-minutes."]}}